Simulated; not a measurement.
{"material": "SrHfO₃/LaScO₃ on BaSnO₃(001)", "family": "junctions of perovskite oxides", "design": {"substrate": "BaSnO3", "face": "001", "first": "SrHfO3", "second": "LaScO3"}, "junction": "SrHfO₃/LaScO₃ on BaSnO₃(001)", "structure": "perovskite", "substrate": "BaSnO₃", "face": "(001)", "method": {"program": "dft", "version": "0.2.0 for most permittivities and relaxations of superlattices", "settings": "PAW at 520 eV. Each layer is relaxed in r²SCAN as a strained bulk crystal. Its band edges are those of a dielectric-dependent hybrid, which is PBE0 with its share of exact exchange set once to the inverse of the layer's electronic permittivity in r²SCAN. r²SCAN adds the shifts from a finer k-mesh and from spin–orbit coupling. The potentials at the atoms of an r²SCAN superlattice line up the two layers, whose middles are held while the interfaces relax, and the barriers are the mean of its two interfaces'."}, "check_against_measurements": {"summary": "The barrier for holes was compared with five measured junctions (Schafranek et al., 2011; Treske et al., 2015; Baniecki et al., 2017; Kim et al., 2019; Hoffmann et al., 2026), which are too few for a verdict. Two of the five are photoemission values that their authors think 0.3 and 0.4 eV too small, and two more junctions were left out since laboratories disagree. Its mean error was 0.58 eV in a value, more than the measured values' mean size of 0.34 eV, and 0.43 eV in a change between two junctions, which beats predicting no change (0.73 eV) only through one of the five. Two barriers calculated as 1.1 eV were measured as 0.16 and 0.30 eV, and one calculated as −0.54 eV as 0.15 eV. HSE06, which hadn't been chosen beforehand, did better on the same five, with 0.37 eV in a value and 0.16 eV in a change. The barrier for electrons did worse than predicting no change, with a mean error of 1.2 eV on six junctions, whose values were derived from valence offsets and gaps, or from tunnelling fits that their authors call underestimates (Kim et al., 2017 and 2019; Cho et al., 2021). Alloys and the gaps are unchecked.", "properties": {"barrier for holes": {"bar": "missed, with too few cases, an error in a change of 0.43 eV, against a bar of 0.35 and 0.73 for predicting no change, and an error in a value of 0.58 eV, against a bar of 0.17", "least_change_taken_as_resolved": "0.75 eV"}}, "failed": {"barrier for electrons": "an error in a change of 0.83 eV, against a bar of 0.13 and 0.27 for predicting no change"}}, "warnings": "An alloy is one small ordered cell, the interfaces are undoped, and the atoms don't vibrate. Whether a layer could be grown, or would relax its strain, separate or take another structure, is untested. Each bulk layer keeps a centre of inversion, so a ferroelectric is calculated unpolarised. The superlattice's free planes can polarise. In five junctions with a titanate, barring their moves in the plane changed the r²SCAN line-up by up to 0.05 eV. Relaxed in the DFT code's r²SCAN, eleven alloys' lattice constants lay from 0.1% below to 0.8% above the interpolated ones, so an alloy's strains can be out by that much. Two B cations in equal amounts are in rock-salt order, whose gap may be far from a random alloy's. The layers share an AO plane at one interface and a BO₂ plane at the other, and the barriers are the mean of the two. Those planes leave no charge even where the cations' valences differ, so any electron gas is left out.", "definitions": "The barrier for electrons is the second layer's conduction edge less the first's, and that for holes is the first's valence edge less the second's. Of the four methods, the last is the result, and the only one that the check against measurements speaks of. The substrate only sets the lattice in the plane. Strain is positive under tension, against a lattice that in an alloy is interpolated linearly between calculated ones.", "barriers_from_the_first_layer_into_the_second_eV": {"r²SCAN": {"electrons": -0.073, "holes": -0.353}, "HSE06": {"electrons": 0.243, "holes": -0.389}, "dielectric-dependent hybrid": {"electrons": 0.106, "holes": -0.568}, "that hybrid with spin–orbit coupling": {"electrons": 0.183, "holes": -0.521}}, "calculated_alignment": "staggered (type II)", "layers": [{"material": "SrHfO₃", "is_an_ordered_model_of_an_alloy": false, "strains_along_the_cell_vectors_in_the_plane_percent": [1.07, 1.07], "principal_strains_in_the_plane_percent": [1.07, 1.07], "strain_along_the_growth_percent": -0.73, "mean_bonds_A": {"Hf–O": 2.091}, "mean_B_O_B_angles_degrees": {"in the plane": 159.4, "across the plane": 156.1}, "electronic_permittivity_r2scan": 4.08, "share_of_exact_exchange": 0.245, "orbitals_of_the_edges_r2scan": {"valence": {"O 2p": 0.98, "Hf 5p": 0.008, "Hf 4f": 0.009}, "conduction": {"O 2p": 0.017, "Hf 5d": 0.964, "Sr 5s": 0.013}}, "gap_eV": {"r²SCAN": 4.749, "HSE06": 5.799, "dielectric-dependent hybrid": 6.513, "that hybrid with spin–orbit coupling": 6.383}, "structure_before_relaxing_A": {"symbols": ["O", "O", "O", "O", "O", "O", "O", "O", "O", "O", "O", "O", "Hf", "Hf", "Hf", "Hf", "Sr", "Sr", "Sr", "Sr"], "cell": [[5.842, 0.0, 0.0], [0.0, 5.842, 0.0], [0.0, 0.0, 8.12184]], "positions": [[1.31445, 1.60655, -0.20305], [4.23545, 1.31445, 0.20305], [1.60655, 4.52755, -0.20305], [4.52755, 4.23545, 0.20305], [0.292094, 0.0, 2.03046], [2.628906, 2.921, 2.03046], [1.31445, 1.60655, 4.26397], [4.23545, 1.31445, 3.85787], [1.60655, 4.52755, 4.26397], [4.52755, 4.23545, 3.85787], [-0.292094, 0.0, 6.09138], [3.213094, 2.921, 6.09138], [0.0, 0.0, 0.0], [2.921, 2.921, 0.0], [0.0, 0.0, 4.06092], [2.921, 2.921, 4.06092], [2.921, 0.0, 2.03046], [0.0, 2.921, 2.03046], [2.921, 0.0, 6.09138], [0.0, 2.921, 6.09138]]}, "structure_after_relaxing_A": {"symbols": ["O", "O", "O", "O", "O", "O", "O", "O", "O", "O", "O", "O", "Hf", "Hf", "Hf", "Hf", "Sr", "Sr", "Sr", "Sr"], "cell": [[5.842, 0.0, 0.0], [0.0, 5.842, 0.0], [0.0, 0.0, 8.114506]], "positions": [[1.305568, 1.616589, 7.810839], [4.226568, 1.304411, 0.303667], [1.615432, 4.537589, 7.810839], [4.536432, 4.225411, 0.303667], [0.420708, 0.085064, 2.028626], [2.500292, 3.006064, 2.028626], [1.305568, 1.616589, 4.36092], [4.226568, 1.304411, 3.753586], [1.615432, 4.537589, 4.36092], [4.536432, 4.225411, 3.753586], [5.421292, -0.085064, 6.085879], [3.341708, 2.835936, 6.085879], [-0.0, 0.0, 0.0], [2.921, 2.921, 0.0], [0.0, 0.0, 4.057253], [2.921, 2.921, 4.057253], [2.95362, -0.138967, 2.028626], [-0.03262, 2.782033, 2.028626], [2.88838, 0.138967, 6.085879], [0.03262, 3.059967, 6.085879]]}}, {"material": "LaScO₃", "is_an_ordered_model_of_an_alloy": false, "strains_along_the_cell_vectors_in_the_plane_percent": [1.9, 1.9], "principal_strains_in_the_plane_percent": [1.9, 1.9], "strain_along_the_growth_percent": -1.56, "mean_bonds_A": {"Sc–O": 2.123}, "mean_B_O_B_angles_degrees": {"in the plane": 149.8, "across the plane": 145.2}, "electronic_permittivity_r2scan": 4.63, "share_of_exact_exchange": 0.216, "orbitals_of_the_edges_r2scan": {"valence": {"O 2p": 0.976, "La 5p": 0.006, "La 5d": 0.01}, "conduction": {"O 2p": 0.02, "Sc 3d": 0.629, "La 5d": 0.094, "La 4f": 0.256}}, "gap_eV": {"r²SCAN": 4.322, "HSE06": 5.653, "dielectric-dependent hybrid": 6.05, "that hybrid with spin–orbit coupling": 6.044}, "structure_before_relaxing_A": {"symbols": ["O", "O", "O", "O", "O", "O", "O", "O", "O", "O", "O", "O", "Sc", "Sc", "Sc", "Sc", "La", "La", "La", "La"], "cell": [[5.842, 0.0, 0.0], [0.0, 5.842, 0.0], [0.0, 0.0, 8.015902]], "positions": [[1.31445, 1.60655, -0.200415], [4.23545, 1.31445, 0.200415], [1.60655, 4.52755, -0.200415], [4.52755, 4.23545, 0.200415], [0.292075, 0.0, 2.003976], [2.628925, 2.921, 2.003976], [1.31445, 1.60655, 4.208366], [4.23545, 1.31445, 3.807537], [1.60655, 4.52755, 4.208366], [4.52755, 4.23545, 3.807537], [-0.292075, 0.0, 6.011927], [3.213075, 2.921, 6.011927], [0.0, 0.0, 0.0], [2.921, 2.921, 0.0], [0.0, 0.0, 4.007951], [2.921, 2.921, 4.007951], [2.921, 0.0, 2.003976], [0.0, 2.921, 2.003976], [2.921, 0.0, 6.011927], [0.0, 2.921, 6.011927]]}, "structure_after_relaxing_A": {"symbols": ["O", "O", "O", "O", "O", "O", "O", "O", "O", "O", "O", "O", "Sc", "Sc", "Sc", "Sc", "La", "La", "La", "La"], "cell": [[5.842, 0.0, 0.0], [0.0, 5.842, 0.0], [0.0, 0.0, 7.980594]], "positions": [[1.202658, 1.730012, 7.565285], [4.123658, 1.190988, 0.415309], [1.718342, 4.651012, 7.565285], [4.639342, 4.111988, 0.415309], [0.591593, 0.203109, 1.995149], [2.329407, 3.124109, 1.995149], [1.202658, 1.730012, 4.405606], [4.123658, 1.190988, 3.574988], [1.718342, 4.651012, 4.405606], [4.639342, 4.111988, 3.574988], [5.250407, -0.203109, 5.985446], [3.512593, 2.717891, 5.985446], [0.0, -0.0, 0.0], [2.921, 2.921, 0.0], [0.0, -0.0, 3.990297], [2.921, 2.921, 3.990297], [2.967353, -0.247521, 1.995149], [-0.046353, 2.673479, 1.995149], [2.874647, 0.247521, 5.985446], [0.046353, 3.168521, 5.985446]]}}], "superlattice": {"thicknesses_A": {"LaScO₃": 21.9, "SrHfO₃": 26.4}, "atoms_held": [1, 3, 6, 8, 11, 14, 17, 20, 23, 26, 29, 31, 34, 36, 39, 42, 45, 48, 51, 53, 56, 59, 63, 66, 70, 73, 76, 79, 82, 85, 89, 92, 95, 98, 102, 105, 108, 111, 115, 118], "structure_before_relaxing_A": {"symbols": ["O", "O", "O", "O", "O", "O", "O", "O", "O", "O", "O", "O", "O", "O", "O", "O", "O", "O", "O", "O", "O", "O", "O", "O", "O", "O", "O", "O", "O", "O", "O", "O", "O", "Sc", "Sc", "Sc", "Sc", "Sc", "Sc", "Sc", "Sc", "Sc", "Sc", "Sc", "La", "La", "La", "La", "La", "La", "La", "La", "La", "La", "La", "O", "O", "O", "O", "O", "O", "O", "O", "O", "O", "O", "O", "O", "O", "O", "O", "O", "O", "O", "O", "O", "O", "O", "O", "O", "O", "O", "O", "O", "O", "O", "O", "O", "O", "O", "O", "O", "O", "O", "Hf", "Hf", "Hf", "Hf", "Hf", "Hf", "Hf", "Hf", "Hf", "Hf", "Hf", "Hf", "Hf", "Sr", "Sr", "Sr", "Sr", "Sr", "Sr", "Sr", "Sr", "Sr", "Sr", "Sr", "Sr", "Sr"], "cell": [[5.842, 0.0, 0.0], [0.0, 5.842, 0.0], [0.0, 0.0, 48.318778]], "positions": [[1.202658, 1.730012, 47.903469], [1.202658, 1.730012, 7.565285], [1.202658, 1.730012, 15.545879], [4.123658, 1.190988, 8.395903], [4.123658, 1.190988, 16.376497], [1.718342, 4.651012, 47.903469], [1.718342, 4.651012, 7.565285], [1.718342, 4.651012, 15.545879], [4.639342, 4.111988, 8.395903], [4.639342, 4.111988, 16.376497], [0.591593, 0.203109, 1.995149], [0.591593, 0.203109, 9.975743], [0.591593, 0.203109, 17.956337], [2.329407, 3.124109, 1.995149], [2.329407, 3.124109, 9.975743], [2.329407, 3.124109, 17.956337], [1.202658, 1.730012, 4.405606], [1.202658, 1.730012, 12.3862], [1.202658, 1.730012, 20.366794], [4.123658, 1.190988, 3.574988], [4.123658, 1.190988, 11.555582], [4.123658, 1.190988, 19.536176], [1.718342, 4.651012, 4.405606], [1.718342, 4.651012, 12.3862], [1.718342, 4.651012, 20.366794], [4.639342, 4.111988, 3.574988], [4.639342, 4.111988, 11.555582], [4.639342, 4.111988, 19.536176], [5.250407, 5.638891, 5.985446], [5.250407, 5.638891, 13.96604], [3.512593, 2.717891, 5.985446], [3.512593, 2.717891, 13.96604], [3.512593, 2.717891, 21.946634], [0.0, -0.0, -0.0], [0.0, -0.0, 7.980594], [0.0, -0.0, 15.961188], [2.921, 2.921, 7.980594], [2.921, 2.921, 15.961188], [0.0, -0.0, 3.990297], [0.0, -0.0, 11.970891], [0.0, -0.0, 19.951485], [2.921, 2.921, 3.990297], [2.921, 2.921, 11.970891], [2.921, 2.921, 19.951485], [2.967353, 5.594479, 1.995149], [2.967353, 5.594479, 9.975743], [2.967353, 5.594479, 17.956337], [5.795647, 2.673479, 1.995149], [5.795647, 2.673479, 9.975743], [5.795647, 2.673479, 17.956337], [2.874647, 0.247521, 5.985446], [2.874647, 0.247521, 13.96604], [0.046353, 3.168521, 5.985446], [0.046353, 3.168521, 13.96604], [0.046353, 3.168521, 21.946634], [1.305568, 1.616589, 23.671593], [1.305568, 1.616589, 31.786099], [1.305568, 1.616589, 39.900605], [4.226568, 1.304411, 24.278927], [4.226568, 1.304411, 32.393433], [4.226568, 1.304411, 40.507939], [4.226568, 1.304411, 0.303667], [1.615432, 4.537589, 23.671593], [1.615432, 4.537589, 31.786099], [1.615432, 4.537589, 39.900605], [4.536432, 4.225411, 24.278927], [4.536432, 4.225411, 32.393433], [4.536432, 4.225411, 40.507939], [4.536432, 4.225411, 0.303667], [0.420708, 0.085064, 26.003886], [0.420708, 0.085064, 34.118392], [0.420708, 0.085064, 42.232898], [2.500292, 3.006064, 26.003886], [2.500292, 3.006064, 34.118392], [2.500292, 3.006064, 42.232898], [1.305568, 1.616589, 28.33618], [1.305568, 1.616589, 36.450686], [1.305568, 1.616589, 44.565192], [4.226568, 1.304411, 27.728846], [4.226568, 1.304411, 35.843352], [4.226568, 1.304411, 43.957858], [1.615432, 4.537589, 28.33618], [1.615432, 4.537589, 36.450686], [1.615432, 4.537589, 44.565192], [4.536432, 4.225411, 27.728846], [4.536432, 4.225411, 35.843352], [4.536432, 4.225411, 43.957858], [5.421292, 5.756936, 21.946633], [5.421292, 5.756936, 30.061139], [5.421292, 5.756936, 38.175645], [5.421292, 5.756936, 46.290151], [3.341708, 2.835936, 30.061139], [3.341708, 2.835936, 38.175645], [3.341708, 2.835936, 46.290151], [-0.0, 0.0, 23.97526], [-0.0, 0.0, 32.089766], [-0.0, 0.0, 40.204272], [2.921, 2.921, 23.97526], [2.921, 2.921, 32.089766], [2.921, 2.921, 40.204272], [2.921, 2.921, 0.0], [-0.0, 0.0, 28.032513], [-0.0, 0.0, 36.147019], [-0.0, 0.0, 44.261525], [2.921, 2.921, 28.032513], [2.921, 2.921, 36.147019], [2.921, 2.921, 44.261525], [2.95362, 5.703033, 26.003886], [2.95362, 5.703033, 34.118392], [2.95362, 5.703033, 42.232898], [5.80938, 2.782033, 26.003886], [5.80938, 2.782033, 34.118392], [5.80938, 2.782033, 42.232898], [2.88838, 0.138967, 21.946633], [2.88838, 0.138967, 30.061139], [2.88838, 0.138967, 38.175645], [2.88838, 0.138967, 46.290151], [0.03262, 3.059967, 30.061139], [0.03262, 3.059967, 38.175645], [0.03262, 3.059967, 46.290151]]}, "structure_after_relaxing_A": {"symbols": ["O", "O", "O", "O", "O", "O", "O", "O", "O", "O", "O", "O", "O", "O", "O", "O", "O", "O", "O", "O", "O", "O", "O", "O", "O", "O", "O", "O", "O", "O", "O", "O", "O", "Sc", "Sc", "Sc", "Sc", "Sc", "Sc", "Sc", "Sc", "Sc", "Sc", "Sc", "La", "La", "La", "La", "La", "La", "La", "La", "La", "La", "La", "O", "O", "O", "O", "O", "O", "O", "O", "O", "O", "O", "O", "O", "O", "O", "O", "O", "O", "O", "O", "O", "O", "O", "O", "O", "O", "O", "O", "O", "O", "O", "O", "O", "O", "O", "O", "O", "O", "O", "Hf", "Hf", "Hf", "Hf", "Hf", "Hf", "Hf", "Hf", "Hf", "Hf", "Hf", "Hf", "Hf", "Sr", "Sr", "Sr", "Sr", "Sr", "Sr", "Sr", "Sr", "Sr", "Sr", "Sr", "Sr", "Sr"], "cell": [[5.842, 0.0, 0.0], [0.0, 5.842, 0.0], [0.0, 0.0, 48.318778]], "positions": [[1.231341, 1.730763, 48.030274], [1.202658, 1.730012, 7.565285], [1.199066, 1.730572, 15.539035], [4.123658, 1.190988, 8.395903], [4.117964, 1.185906, 16.375247], [1.727528, 4.627255, 48.030514], [1.718342, 4.651012, 7.565285], [1.717039, 4.651458, 15.544992], [4.639342, 4.111988, 8.395903], [4.636217, 4.114241, 16.385579], [0.569667, 0.195838, 2.003189], [0.591593, 0.203109, 9.975743], [0.589064, 0.205425, 17.952984], [2.355359, 3.096527, 1.997422], [2.329407, 3.124109, 9.975743], [2.335986, 3.108343, 17.948217], [1.201476, 1.736957, 4.400299], [1.202658, 1.730012, 12.3862], [1.15776, 1.746447, 20.331707], [4.124778, 1.198106, 3.573656], [4.123658, 1.190988, 11.555582], [4.125306, 1.207605, 19.53627], [1.727454, 4.658269, 4.393876], [1.718342, 4.651012, 12.3862], [1.627266, 4.570508, 20.318236], [4.639587, 4.111235, 3.578201], [4.639342, 4.111988, 11.555582], [4.60965, 4.118689, 19.575418], [5.250398, 5.637796, 5.986092], [5.250407, 5.638891, 13.96604], [3.51311, 2.717932, 5.987337], [3.512593, 2.717891, 13.96604], [3.464569, 2.812243, 21.985354], [0.029002, -0.01259, -0.033902], [0.0, 0.0, 7.980594], [-0.002389, 0.00322, 15.961921], [2.921, 2.921, 7.980594], [2.918697, 2.919929, 15.96158], [-0.005198, -0.001266, 3.987329], [0.0, 0.0, 11.970891], [0.003893, 0.000363, 19.94421], [2.928816, 2.928478, 4.002951], [2.921, 2.921, 11.970891], [2.887798, 2.906407, 19.944552], [2.948996, 5.622547, 1.991349], [2.967353, 5.594479, 9.975743], [2.963857, 5.595299, 17.963131], [5.790098, 2.666187, 1.990624], [5.795647, 2.673479, 9.975743], [5.789445, 2.680962, 17.970016], [2.874204, 0.247253, 5.988316], [2.874647, 0.247521, 13.96604], [0.04784, 3.167678, 5.986801], [0.046353, 3.168521, 13.96604], [0.033771, 3.165868, 21.857553], [1.243779, 1.678376, 23.606477], [1.305568, 1.616589, 31.786099], [1.305405, 1.61605, 39.896684], [4.197268, 1.293267, 24.318243], [4.226568, 1.304411, 32.393433], [4.224825, 1.304467, 40.505645], [4.157281, 1.28194, 0.42774], [1.594344, 4.534261, 23.632019], [1.615432, 4.537589, 31.786099], [1.614993, 4.53696, 39.898289], [4.540159, 4.216747, 24.312375], [4.536432, 4.225411, 32.393433], [4.534621, 4.224427, 40.505917], [4.562256, 4.164128, 0.426521], [0.439808, 0.102395, 26.000576], [0.420708, 0.085064, 34.118392], [0.419384, 0.086185, 42.232854], [2.487554, 3.008838, 26.002421], [2.500292, 3.006064, 34.118392], [2.495818, 3.002942, 42.230202], [1.310125, 1.615808, 28.342814], [1.305568, 1.616589, 36.450686], [1.301634, 1.625083, 44.566999], [4.232173, 1.310823, 27.72843], [4.226568, 1.304411, 35.843352], [4.222646, 1.307797, 43.951715], [1.614322, 4.537618, 28.335415], [1.615432, 4.537589, 36.450686], [1.620049, 4.540435, 44.562312], [4.531966, 4.233901, 27.72354], [4.536432, 4.225411, 35.843352], [4.530965, 4.226031, 43.946888], [5.36383, 5.661418, 21.986549], [5.42252, 5.757639, 30.058915], [5.421292, 5.756936, 38.175645], [5.402855, 5.726485, 46.282544], [3.343067, 2.839589, 30.059727], [3.341708, 2.835936, 38.175645], [3.359377, 2.820149, 46.290572], [-0.026086, 0.02365, 23.971872], [0.0, 0.0, 32.089766], [0.000265, -0.000546, 40.209566], [2.927808, 2.931133, 23.971091], [2.921, 2.921, 32.089766], [2.920069, 2.920334, 40.201973], [2.888062, 2.916864, -0.032793], [0.003575, 0.001008, 28.031673], [0.0, 0.0, 36.147019], [-0.00707, 0.006104, 44.278318], [2.91956, 2.918357, 28.032784], [2.921, 2.921, 36.147019], [2.919917, 2.924575, 44.249427], [2.956195, 5.690777, 26.028713], [2.95362, 5.703033, 34.118392], [2.950632, 5.703409, 42.23077], [5.805551, 2.781879, 26.014861], [5.80938, 2.782033, 34.118392], [5.806379, 2.780809, 42.23192], [2.869623, 0.184664, 21.89004], [2.889522, 0.137464, 30.066805], [2.88838, 0.138967, 38.175645], [2.893238, 0.148716, 46.265358], [0.033201, 3.060138, 30.066146], [0.03262, 3.059967, 38.175645], [0.032619, 3.093602, 46.271922]]}}, "run_times": ["r²SCAN relaxation of a strained layer in the DFT code, 4 runs (20 atoms): 28 to 72 s each on 16 vCPUs (AMD EPYC).", "r²SCAN bands and permittivity of a strained layer in the DFT code, 2 runs (20 atoms): 67 to 76 s each on 16 vCPUs (AMD EPYC).", "r²SCAN, HSE06, dielectric-dependent hybrid and spin–orbit levels of a strained layer in the DFT code, 2 runs (20 atoms): 140 to 359 s each on 16 vCPUs (AMD EPYC, Intel Xeon).", "r²SCAN relaxation of the superlattice (120 atoms): 470 s on 16 vCPUs (Intel Xeon)."]}